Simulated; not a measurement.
{"formula": "BaCoGa", "space_group": "P4/nmm", "property": "plasma frequency and Fermi velocity", "method": {"name": "r²SCAN+rVV10", "program": "The DFT code and BoltzTraP2 26.3.1", "known_error": "In our tests on 28 metals, its plasma frequencies missed the measured ones by 13% in the median and were mostly too high, most of all in the magnets Fe and FeSn, at 1.7 and 2.6 times the measured."}, "notes": ["BoltzTraP2 interpolated the bands from 126 irreducible k-points. The sums over the Fermi surface are at 300 K, without spin–orbit coupling. The plasma frequency is Drude's, unscreened. All electrons are taken to have one mean free path λ, which isn't calculated. Correlations that make electrons heavier are left out.", "These are the figures of the magnetic order that is given, and can change much with that order.", "The remaining notes are on the crystal's structure and ground state.", "r²SCAN puts the magnetic metals Cr, Fe and Co too low in energy beside many of their compounds, so one that has been made can seem unstable, most of all where that element is among its competing phases.", "r²SCAN+rVV10 can give a metal moments that are too large, or that the real one lacks, and can choose the wrong order."], "structure": {"origin_choice": 2, "cell": {"a": 4.322, "c": 9.204}, "sites": [["Ba", "2c", 0.25, 0.25, 0.283], ["Co", "2a", 0.75, 0.25, 0], ["Ga", "2c", 0.25, 0.25, 0.8901]], "relaxed_in": "r²SCAN+rVV10", "starting_structure": "a calculated one from the Alexandria database"}, "values": {"plasma_frequency_eV": 2.04, "rms_fermi_velocity_1e5_m_per_s": 2.84, "resistivity_times_mean_free_path_1e-16_ohm_m2": 35.7, "lowest_plasma_frequency_eV": 1.58, "highest_plasma_frequency_eV": 2.24, "resistivity_times_mean_free_path_along_best_axis_1e-16_ohm_m2": 31.2, "resistivity_times_mean_free_path_along_worst_axis_1e-16_ohm_m2": 50.3, "spin_polarisation_of_current_percent": 17}, "ground_state": {"method": "r²SCAN+rVV10", "program": "dft", "energy_above_hull_meV_per_atom": 197, "magnetic_order": "ferrimagnetic"}, "notes_on_the_results": {"notes": ["The plasma frequency is 2.24 eV in the ab plane and 1.58 along c, with a root mean square of 2.04.", "The resistivity times λ is 31.2 × 10⁻¹⁶ Ω m² in the ab plane and 50.3 along c, with a harmonic mean of 35.7.", "The mean plasma frequency is 1.56 eV for the majority spin and 1.32 eV for the minority spin, which add in squares. In these sums the two spins have 0.41 and 0.16 states per eV and atom, with root-mean-square velocities of 2.55 and 3.47 × 10⁵ m/s. With one relaxation time, the current's spin polarisation is 17%, in favour of the majority spin."]}, "run_times": {"this_property": ["r²SCAN+rVV10 single point with band energies, 3 runs (6 atoms, 512 k-points, spin-polarised): from 30 s (bands at 126 k-points) to 40 s (bands at 320 k-points) on 16 vCPUs (Intel Xeon), summing to 1.8 min.", "BoltzTraP2, band interpolation and Boltzmann transport, 2 runs (6 atoms, 11 bands): 3 s (126 irreducible k-points) and 4 s (56 irreducible k-points) on 4 vCPUs (AMD EPYC).", "Together these used 30 vCPU-minutes."]}}